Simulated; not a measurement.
{"property": "migration barrier of a dopant or an impurity", "host": "WSe2", "host_structure": "bulk 2H", "guest": "V", "defect": "interstitial V", "charge": 2, "unpaired_electrons": 3, "choice_of_charge": "A rough first look in r²SCAN tried the charges +4, +3, +2, +1 and 0, and set aside +4 and +3, for which it had no lowest form that held its carriers. This one was taken as the lowest of the rest over part of the gap. It needn't be the stable one at a given Fermi level.", "definition": "The highest point of the lowest path that was found on which the guest can travel without end in at least one direction, counted from the defect's lowest form (a form is a relaxed local minimum), at a fixed charge and spin. As for diffusion in equilibrium, the path needn't pass through that form, though a guest that starts there has to get out of it first. The guest may take a host atom's site while that atom stays beside it (within 3.3 Å for the lowest form, unless the path has a lower one, and about 4.7 Å on the way, or 0.3 Å more in the larger cell). It leaves out the energy to form the defect, and any trapping at others.", "method": "Plane-wave PAW DFT in our DFT code, on the host's measured lattice (Schutte et al., 1987, doi:10.1016/0022-4596(87)90057-0), with the supercell fixed and all atoms free, but for one far atom in each layer, whose two coordinates along the layer were fixed to keep the layers in register. Forms were relaxed from many starts and joined by climbing-image elastic bands, in r²SCAN at 420 eV, in 72 sites with one mean-value k-point. The search then went on from its low forms and hops in 192 sites with one mean-value k-point. In all it took 124 relaxations and 74 bands in r²SCAN. r²SCAN's barrier is from single points on the deciding structures, at 520 eV with 2×2×2 k-points. HSE06's adds to each of those the change from r²SCAN to HSE06 in the 72-site cell, where both relaxed the forms and the bands. HSE06 had no search of its own. The number of unpaired electrons was held, and a path on which it changes could be lower. A charged cell has a uniform background, and no correction, which would nearly cancel in a barrier. There is no zero-point, thermal, spin–orbit or added dispersion term.", "known_errors": "Against measured barriers of interstitials, r²SCAN missed 13 in covalent semiconductors, mostly silicon, by 0.11 eV on average (at worst 0.75 too low); 5 of H, Li and He in TiO₂, SnO₂ and In₂O₃ by 0.42 eV on average (at worst 1.15 too low); and 10 loosely measured ones, most in nitrides, by 0.43 eV on average (at worst 1.15 too low). HSE06 did about as well. None was of a halogen or in HfO₂, ZrO₂ or Al₂O₃, and a measured barrier can include trapping or be along a harder direction. The search can miss a lower form or path. A second one, with other random starts and twice the effort, moved 3 of 97 barriers by over 0.1 eV. VASP, on the same structures, came within 0.02 eV of 18 r²SCAN barriers of closed-shell defects in hosts with a gap, on average, and 0.11 at worst.", "doubts": ["Some of these results are doubtful; see the notes after them."], "migration_barrier_eV": {"r2SCAN": 1.3, "HSE06": 1.31}, "r2SCAN_barrier_is_for_travel": "within the (0 0 1) plane", "directions": {"about": "These are r²SCAN's as relaxed, and those by extent count from form A. Directions and planes are in the conventional cell, and stand for their equivalents, which together may span more dimensions than one path does. All but the lowest had a lighter search, and so are upper bounds.", "r2SCAN_barriers_by_extent_of_travel_eV": {"within the (0 0 1) plane": 1.3}}, "path": {"about": "Structures and energies here are r²SCAN's as relaxed, before the final single points, and energies count from form A. A letter stands for all of a form's copies by symmetry, and a hop may be taken either way. Up to five of the lowest forms are listed, with those on the path. Other atoms than those named may lie well off their sites.", "forms": {"A": {"r2SCAN_energy_eV": 0.0, "is": "V between the sites. Nearest to the guest are 6 Se at 2.54 Å."}, "B": {"r2SCAN_energy_eV": 1.2, "is": "V between the sites. Nearest to the guest are 4 Se at 2.33 to 2.45 Å."}, "C": {"r2SCAN_energy_eV": 3.31, "is": "V between the sites. Nearest to the guest are 3 W at 2.34 Å and 6 Se at 2.49 to 2.50 Å."}, "D": {"r2SCAN_energy_eV": 4.01, "is": "V between the sites. Nearest to the guest are 1 Se at 2.18 Å, 2 W at 2.40 Å and 3 Se at 2.51 to 2.58 Å."}}, "hops": [{"hop": 1, "between": ["B", "B"], "largest_moves": "V by 1.9 Å", "r2SCAN_energies_along_it_eV": [1.22, 1.19, 1.24, 1.3, 1.23, 1.21], "is_the_highest": true, "its_moments_or_occupations_change_on_the_way": true}], "a_sequence_of_hops_that_repeats": [1], "at_the_highest_saddle": "Nearest to the guest are 2 Se at 2.31 Å and 4 Se at 2.82 to 2.83 Å.", "r2SCAN_top_of_the_lowest_path_found_that_passes_through_A_as_relaxed_eV": 1.39}, "other_spins_with_energies_over_this_lowest_form": [{"unpaired_electrons": 1, "lowest_form_eV": {"r2SCAN_in_the_smaller_cell": 0.89}, "top_of_its_path_eV": {"r2SCAN_in_the_smaller_cell": 2.04}}], "r2SCAN_as_relaxed_by_sites_in_the_supercell_eV": {"72": 1.41, "192": 1.3, "72, for the larger cell's form and saddle": 1.45}, "structures": {"about": "The cells are the host's measured ones. The atoms are those within 4.5 Å of the guest, in Å from it, as r²SCAN relaxed them. The saddle needn't lie beside the lowest form.", "space_group": "P6_3/mmc (194)", "conventional_cell_ang": [[3.282, 0.0, 0.0], [-1.641, 2.842, 0.0], [0.0, 0.0, 12.96]], "supercell_ang": [[13.128, 0.0, 0.0], [-6.564, 11.369, 0.0], [0.0, 0.0, 25.92]], "lowest_form": ["V 0.00 0.00 0.00", "Se 0.00 1.91 1.67", "Se 0.00 -1.91 -1.67", "Se 1.65 -0.96 1.67", "Se -1.65 0.96 -1.67", "Se 1.66 0.96 -1.67", "Se -1.66 -0.96 1.67", "W 1.66 0.96 3.32", "W 1.66 -0.96 -3.32", "W -1.66 0.96 3.32", "W 0.00 -1.92 3.32", "W 0.00 1.92 -3.32", "W -1.66 -0.96 -3.32", "Se 3.28 1.89 1.62", "Se -3.28 -1.89 -1.62", "Se 3.28 -1.89 -1.62", "Se -3.28 1.89 1.62", "Se 0.00 -3.79 1.62", "Se 0.00 3.79 -1.62"], "highest_saddle": ["V 0.00 0.00 0.00", "Se -1.12 0.65 1.91", "Se 1.12 -0.64 -1.92", "Se 0.64 -2.25 1.58", "Se -0.64 2.26 -1.58", "Se 2.27 0.57 1.58", "Se -2.27 -0.57 -1.58", "W 0.68 -0.39 3.33", "W -0.68 0.39 -3.33", "Se -0.69 -3.39 -1.66", "Se -2.59 -2.29 1.65", "Se 0.69 3.39 1.66", "Se 2.59 2.29 -1.66", "W 0.94 -2.54 -3.42", "W -2.67 -0.46 3.42", "W -0.94 2.54 3.41", "W 2.67 0.46 -3.42"]}, "notes_on_the_results": {"doubts": ["r²SCAN's barrier changed by -0.15 eV from the smaller supercell to the larger, so it may not be converged in the cell's size. The larger has twice as many layers but is only 15% wider, so the guest is hardly more dilute along them.", "In r²SCAN, at the lowest form or the saddle, the supercell's whole layers have slid past each other by 0.3 Å, which one atom in a real crystal can't cause, so the real barrier may differ."]}, "warnings_in_any_run_including_those_set_aside": {"cutoff_below_recommended": "The cutoff of 420 eV is below the recommended 500 eV.", "changed_spin": "The magnetic moment of an atom or the cell changed by 0.4 Bohr magnetons between two SCF runs.", "changed_orbitals": "An atom's p, d or f electrons moved to other orbitals or atoms between two SCF runs.", "lost_moment": "An atom or the cell lost its initial magnetic moment.", "neb_electronic_states": "The barrier may be based on energies from two different electronic states.", "neb_end_point": "The last end point has a residual force of 0.267 eV/Å, so the barrier from this end point is underestimated.", "band_order_not_read": "Two electronic states cross at the path's highest point.", "unstable_start": "The SCF energy dropped by 0.429 eV from the starting state, which is more than expected."}, "run_times": ["a first look at one charge, with several r²SCAN relaxations side by side, in our DFT code (73 atoms): 1,159 s on 16 vCPUs (AMD EPYC).", "a stretch of the search, which is many r²SCAN relaxations and elastic bands, in our DFT code, 11 runs (73 atoms): 5,293 to 9,854 s each on 16 vCPUs (AMD EPYC, Intel Xeon).", "r²SCAN single point, in our DFT code, 6 runs (73 atoms): 41 to 97 s each on 16 vCPUs (AMD EPYC, Intel Xeon).", "a stretch of the search, which is many r²SCAN relaxations and elastic bands, in our DFT code, 2 runs (193 atoms): 3,883 to 8,043 s each on 32 vCPUs (AMD EPYC, Intel Xeon).", "r²SCAN single point, at the higher cutoff and on the finer mesh, in our DFT code, 3 runs (193 atoms): 541 to 819 s each on 32 vCPUs (AMD EPYC, Intel Xeon).", "relaxations in r²SCAN and then in HSE06, in our DFT code (73 atoms): 354 s on 16 vCPUs (AMD EPYC).", "elastic bands in r²SCAN and then in HSE06, with their ends' relaxations, in our DFT code, 2 runs (73 atoms): 2,372 to 2,858 s each on 16 vCPUs (AMD EPYC).", "elastic bands in r²SCAN and then in HSE06, with their ends' relaxations, in our DFT code (73 atoms): 1,796 s on 32 vCPUs (AMD EPYC).", "HSE06 single point, in our DFT code (73 atoms): 380 s on 16 vCPUs (AMD EPYC)."]}